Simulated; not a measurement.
{"series": "Loss of X from HfX4 as a radical, in the gas", "what_changes": "the ligand X", "about": "These values are gathered from the members' own records, and the series may have further members that aren't given here. A pair of members is compared in the methods that have both. The methods disagree on it if two put it in opposite orders, each by more than any stated margin, and it's otherwise too close to tell if one is within that margin. Signs are counted likewise. A percentage is null where the mean size is within the margin. Agreement between methods doesn't show that they're right.", "quantities": [{"quantity": "the reaction's enthalpy at 298 K, in kJ/mol", "methods_and_checks": ["Single points, in Gaussian bases, on PBE0-D3(BJ) structures, with shared vibrational and spin–orbit terms. CCSD(T) is in a triple-zeta basis, with MP2's correction to quadruple zeta. A member may never have been made. The check that follows covers only the members that are marked as within it. On 30 measured transition metals' bond enthalpies (nearly all to F, Cl or methyl, and none of them to Zr or Hf), ωB97M-V is off by a mean of 18 kJ/mol (4.8%), and passes the marks that were set beforehand."], "members": [{"member": "HfH4 (X = H)", "ωB97M-V": 333.1, "PBE0-D3(BJ)": 318.0, "r²SCAN-D4": 320.9, "ωB97M(2)": 330.6, "CCSD(T)": 333.7}, {"member": "HfMe4 (X = Me)", "ωB97M-V": 344.6, "PBE0-D3(BJ)": 330.2, "r²SCAN-D4": 318.8, "ωB97M(2)": 342.3, "CCSD(T)": 338.5}, {"member": "HfEt4 (X = Et)", "ωB97M-V": 320.5, "PBE0-D3(BJ)": 302.3, "r²SCAN-D4": 289.6, "ωB97M(2)": 319.5, "CCSD(T)": 317.7}, {"member": "Hf(nPr)4 (X = nPr, propyl)", "ωB97M-V": 328.1, "PBE0-D3(BJ)": 308.2, "r²SCAN-D4": 296.0, "ωB97M(2)": 327.4, "CCSD(T)": 324.7}, {"member": "Hf(iPr)4 (X = iPr, isopropyl)", "ωB97M-V": 313.0, "PBE0-D3(BJ)": 291.7, "r²SCAN-D4": 275.7, "ωB97M(2)": 312.7, "CCSD(T)": 311.5}, {"member": "Hf(iBu)4 (X = iBu, isobutyl)", "ωB97M-V": 334.7, "PBE0-D3(BJ)": 315.1, "r²SCAN-D4": 304.3, "ωB97M(2)": 334.6}, {"member": "Hf(tBu)4 (X = tBu, tert-butyl)", "note": "Without the double hybrid the functionals' values of the reaction energy still span 46 kJ/mol, and no CCSD(T) decides between them.", "ωB97M-V": 303.8, "PBE0-D3(BJ)": 277.2, "r²SCAN-D4": 257.8, "ωB97M(2)": 303.6}, {"member": "Hf(vinyl)4 (X = vinyl, vinyl)", "ωB97M-V": 352.9, "PBE0-D3(BJ)": 335.8, "r²SCAN-D4": 325.4, "ωB97M(2)": 351.0, "CCSD(T)": 347.8}, {"member": "HfPh4 (X = Ph)", "ωB97M-V": 386.8, "PBE0-D3(BJ)": 374.3, "r²SCAN-D4": 354.7, "ωB97M(2)": 389.6}, {"member": "Hf(SiH3)4 (X = SiH3, silyl)", "ωB97M-V": 248.0, "PBE0-D3(BJ)": 243.9, "r²SCAN-D4": 236.5, "ωB97M(2)": 250.8, "CCSD(T)": 251.7}, {"member": "Hf(SiMe3)4 (X = SiMe3, trimethylsilyl)", "ωB97M-V": 261.9, "PBE0-D3(BJ)": 253.2, "r²SCAN-D4": 240.7, "ωB97M(2)": 264.7}, {"member": "HfF4 (X = F)", "ωB97M-V": 665.3, "PBE0-D3(BJ)": 648.9, "r²SCAN-D4": 662.4, "ωB97M(2)": 660.6, "CCSD(T)": 674.3}, {"member": "HfCl4 (X = Cl)", "ωB97M-V": 503.4, "PBE0-D3(BJ)": 499.5, "r²SCAN-D4": 505.4, "ωB97M(2)": 502.4, "CCSD(T)": 501.2}, {"member": "HfBr4 (X = Br)", "ωB97M-V": 422.4, "PBE0-D3(BJ)": 430.9, "r²SCAN-D4": 435.8, "ωB97M(2)": 437.1, "CCSD(T)": 436.4}, {"member": "HfI4 (X = I)", "ωB97M-V": 336.5, "PBE0-D3(BJ)": 352.7, "r²SCAN-D4": 349.9, "ωB97M(2)": 360.2, "CCSD(T)": 358.5}, {"member": "Hf(NCO)4 (X = NCO, isocyanato)", "ωB97M-V": 525.4, "PBE0-D3(BJ)": 522.3, "r²SCAN-D4": 517.4, "ωB97M(2)": 532.1, "CCSD(T)": 530.9}, {"member": "Hf(NH2)4 (X = NH2, amido)", "ωB97M-V": 444.5, "PBE0-D3(BJ)": 424.6, "r²SCAN-D4": 418.1, "ωB97M(2)": 443.8, "CCSD(T)": 439.9}, {"member": "Hf(NHMe)4 (X = NHMe, methylamido)", "ωB97M-V": 411.2, "PBE0-D3(BJ)": 389.7, "r²SCAN-D4": 381.4, "ωB97M(2)": 412.8, "CCSD(T)": 410.5}, {"member": "Hf(NHtBu)4 (X = NHtBu, tert-butylamido)", "ωB97M-V": 423.7, "PBE0-D3(BJ)": 400.4, "r²SCAN-D4": 387.3, "ωB97M(2)": 422.2}, {"member": "Hf(NMe2)4 (X = NMe2, dimethylamido)", "ωB97M-V": 394.5, "PBE0-D3(BJ)": 374.2, "r²SCAN-D4": 362.5, "ωB97M(2)": 398.0, "CCSD(T)": 396.3}, {"member": "Hf(NEtMe)4 (X = NEtMe, ethylmethylamido)", "ωB97M-V": 398.1, "PBE0-D3(BJ)": 376.6, "r²SCAN-D4": 363.4, "ωB97M(2)": 398.8}, {"member": "Hf(NEt2)4 (X = NEt2, diethylamido)", "ωB97M-V": 398.0, "PBE0-D3(BJ)": 375.1, "r²SCAN-D4": 360.0, "ωB97M(2)": 397.2}, {"member": "Hf(NiPr2)4 (X = NiPr2, diisopropylamido)", "note": "Without the double hybrid the functionals' values of the reaction energy still span 47 kJ/mol, and no CCSD(T) decides between them.", "ωB97M-V": 370.2, "PBE0-D3(BJ)": 342.4, "r²SCAN-D4": 323.0, "ωB97M(2)": 370.1}, {"member": "Hf(OH)4 (X = OH, hydroxo)", "ωB97M-V": 539.6, "PBE0-D3(BJ)": 521.2, "r²SCAN-D4": 524.1, "ωB97M(2)": 537.1, "CCSD(T)": 543.1}, {"member": "Hf(OMe)4 (X = OMe, methoxo)", "ωB97M-V": 482.4, "PBE0-D3(BJ)": 461.8, "r²SCAN-D4": 458.7, "ωB97M(2)": 484.6, "CCSD(T)": 495.5}, {"member": "Hf(OEt)4 (X = OEt, ethoxo)", "ωB97M-V": 484.5, "PBE0-D3(BJ)": 463.8, "r²SCAN-D4": 459.4, "ωB97M(2)": 487.3, "CCSD(T)": 499.3}, {"member": "Hf(OiPr)4 (X = OiPr, isopropoxo)", "ωB97M-V": 497.6, "PBE0-D3(BJ)": 477.4, "r²SCAN-D4": 471.3, "ωB97M(2)": 498.7}, {"member": "Hf(OtBu)4 (X = OtBu, tert-butoxo)", "ωB97M-V": 503.2, "PBE0-D3(BJ)": 482.9, "r²SCAN-D4": 475.2, "ωB97M(2)": 504.0}, {"member": "Hf(OSiMe3)4 (X = OSiMe3, trimethylsiloxo)", "ωB97M-V": 584.0, "PBE0-D3(BJ)": 567.2, "r²SCAN-D4": 558.8, "ωB97M(2)": 585.2}, {"member": "Hf(SH)4 (X = SH, sulfanyl)", "ωB97M-V": 397.3, "PBE0-D3(BJ)": 396.3, "r²SCAN-D4": 394.4, "ωB97M(2)": 401.3, "CCSD(T)": 396.9}, {"member": "Hf(SMe)4 (X = SMe, methanethiolato)", "ωB97M-V": 382.2, "PBE0-D3(BJ)": 377.7, "r²SCAN-D4": 372.8, "ωB97M(2)": 388.7, "CCSD(T)": 383.2}], "agreement": {"margin": 4.0, "all methods": {"on_each_member's_sign": {"agree": 31, "disagree": 0}, "on_each_pair's_order": {"agree": 432, "disagree": 10, "too_close_to_tell": 23}}, "PBE0-D3(BJ) against ωB97M-V": {"on_each_member's_sign": {"agree": 31, "disagree": 0}, "on_each_pair's_order": {"agree": 440, "disagree": 5, "too_close_to_tell": 20}, "mean_difference": -14.7, "mean_absolute_difference_as_percent_of_the_mean_size": 4.0, "mean_absolute_difference_in_changes_between_members_as_percent_of_their_mean_size": 9.7}, "r²SCAN-D4 against ωB97M-V": {"on_each_member's_sign": {"agree": 31, "disagree": 0}, "on_each_pair's_order": {"agree": 439, "disagree": 10, "too_close_to_tell": 16}, "mean_difference": -22.2, "mean_absolute_difference_as_percent_of_the_mean_size": 5.9, "mean_absolute_difference_in_changes_between_members_as_percent_of_their_mean_size": 15.9}, "ωB97M(2) against ωB97M-V": {"on_each_member's_sign": {"agree": 31, "disagree": 0}, "on_each_pair's_order": {"agree": 448, "disagree": 2, "too_close_to_tell": 15}, "mean_difference": 1.86, "mean_absolute_difference_as_percent_of_the_mean_size": 0.8, "mean_absolute_difference_in_changes_between_members_as_percent_of_their_mean_size": 4.6}, "CCSD(T) against ωB97M-V": {"on_each_member's_sign": {"agree": 20, "disagree": 0}, "on_each_pair's_order": {"agree": 183, "disagree": 2, "too_close_to_tell": 5}, "mean_difference": 3.11, "mean_absolute_difference_as_percent_of_the_mean_size": 1.4, "mean_absolute_difference_in_changes_between_members_as_percent_of_their_mean_size": 7.7}}}, {"quantity": "the length of the bond that breaks, in Å", "methods_and_checks": ["Relaxed in PBE0-D3(BJ), in the DFT code. On 33 measured gas-phase bond lengths, PBE0-D3(BJ) is off by a mean of 0.009 Å (0.5%), and passes the marks that were set beforehand."], "members": [{"member": "HfH4 (X = H)", "PBE0-D3(BJ)": 1.832}, {"member": "HfMe4 (X = Me)", "PBE0-D3(BJ)": 2.199}, {"member": "HfEt4 (X = Et)", "PBE0-D3(BJ)": 2.208}, {"member": "Hf(nPr)4 (X = nPr, propyl)", "PBE0-D3(BJ)": 2.21}, {"member": "Hf(iPr)4 (X = iPr, isopropyl)", "PBE0-D3(BJ)": 2.214}, {"member": "Hf(iBu)4 (X = iBu, isobutyl)", "PBE0-D3(BJ)": 2.21}, {"member": "Hf(tBu)4 (X = tBu, tert-butyl)", "PBE0-D3(BJ)": 2.238}, {"member": "Hf(vinyl)4 (X = vinyl, vinyl)", "PBE0-D3(BJ)": 2.177}, {"member": "HfPh4 (X = Ph)", "PBE0-D3(BJ)": 2.192}, {"member": "Hf(SiH3)4 (X = SiH3, silyl)", "PBE0-D3(BJ)": 2.728}, {"member": "Hf(SiMe3)4 (X = SiMe3, trimethylsilyl)", "PBE0-D3(BJ)": 2.742}, {"member": "HfF4 (X = F)", "PBE0-D3(BJ)": 1.887}, {"member": "HfCl4 (X = Cl)", "PBE0-D3(BJ)": 2.302}, {"member": "HfBr4 (X = Br)", "PBE0-D3(BJ)": 2.449}, {"member": "HfI4 (X = I)", "PBE0-D3(BJ)": 2.662}, {"member": "Hf(NCO)4 (X = NCO, isocyanato)", "PBE0-D3(BJ)": 2.006}, {"member": "Hf(NH2)4 (X = NH2, amido)", "PBE0-D3(BJ)": 2.033}, {"member": "Hf(NHMe)4 (X = NHMe, methylamido)", "PBE0-D3(BJ)": 2.038}, {"member": "Hf(NHtBu)4 (X = NHtBu, tert-butylamido)", "PBE0-D3(BJ)": 2.042}, {"member": "Hf(NMe2)4 (X = NMe2, dimethylamido)", "PBE0-D3(BJ)": 2.037}, {"member": "Hf(NEtMe)4 (X = NEtMe, ethylmethylamido)", "PBE0-D3(BJ)": 2.05}, {"member": "Hf(NEt2)4 (X = NEt2, diethylamido)", "PBE0-D3(BJ)": 2.05}, {"member": "Hf(NiPr2)4 (X = NiPr2, diisopropylamido)", "PBE0-D3(BJ)": 2.074}, {"member": "Hf(OH)4 (X = OH, hydroxo)", "PBE0-D3(BJ)": 1.926}, {"member": "Hf(OMe)4 (X = OMe, methoxo)", "PBE0-D3(BJ)": 1.916}, {"member": "Hf(OEt)4 (X = OEt, ethoxo)", "PBE0-D3(BJ)": 1.918}, {"member": "Hf(OiPr)4 (X = OiPr, isopropoxo)", "PBE0-D3(BJ)": 1.92}, {"member": "Hf(OtBu)4 (X = OtBu, tert-butoxo)", "PBE0-D3(BJ)": 1.918}, {"member": "Hf(OSiMe3)4 (X = OSiMe3, trimethylsiloxo)", "PBE0-D3(BJ)": 1.931}, {"member": "Hf(SH)4 (X = SH, sulfanyl)", "PBE0-D3(BJ)": 2.408}, {"member": "Hf(SMe)4 (X = SMe, methanethiolato)", "PBE0-D3(BJ)": 2.402}]}]}